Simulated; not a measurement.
{"formula": "Sr2SnF8", "space_group": "C2/m", "property": "phonon spectrum", "method": {"name": "harmonic phonons by finite displacements in r²SCAN", "program": "Our DFT code for the forces and phonopy 4.13 for the interpolation, with our own scripts for the force constants and sums", "known_error": "In our tests of r²SCAN, 11 of 136 crystals with a measured structure had an imaginary mode, and in 7 crystals whose lowest mode was at 20i to 73i cm⁻¹, VASP's lay within 9 cm⁻¹ of it."}, "notes": ["The force constants are from frozen waves at 9 distinct wavevectors, on a superlattice that is at least 13 Å across.", "The LO–TO splitting is from Born charges and ε∞ found by perturbation theory in our DFT code with r²SCAN.", "The optical frequencies at Γ are without the shift of the longitudinal modes.", "The zone's boundary is listed only where a wave doubles the cell.", "The dispersion's lines are in the reciprocal axes of the conventional cell, and run from Γ up to the wave that doubles the primitive cell. A point with * is interpolated, which is least sure for the lowest branches, and can make a real mode imaginary. At ζ = 0 the longitudinal modes have their shift for that direction.", "A negative frequency is an imaginary one.", "Wavevectors q are in the reciprocal axes of the conventional cell.", "The values leave out spin–orbit coupling.", "The remaining notes are on the crystal's structure and ground state.", "The gap of a halide in r²SCAN is typically 25 to 35% too narrow, by our tests."], "caution": "Some of these results are doubtful; see the notes after them.", "structure": {"cell": {"a": 10.153, "b": 7.664, "c": 4.724, "beta": 109.25}, "sites": [["Sr", "4i", 0.3398, 0, 0.6407], ["Sn", "2a", 0, 0, 0], ["F", "4i", 0.1185, 0, 0.7514], ["F", "4i", 0.4098, 0, 0.1911], ["F", "8j", 0.1285, 0.1781, 0.2549]], "relaxed_in": "r²SCAN", "starting_structure": "a calculated one from the Alexandria database"}, "values": {"has_imaginary_modes": true, "most_imaginary_frequency_cm-1": -32, "most_imaginary_at": "q = (0, 0, 1/2)", "highest_frequency_cm-1": 657, "optical_frequencies_at_gamma_cm-1": [92, 95, 101, 102, 113, 128, 135, 146, 146, 180, 182, 185, 187, 205, 224, 240, 249, 249, 256, 260, 274, 297, 311, 320, 458, 487, 502, 519, 595, 614], "highest_longitudinal_frequency_at_gamma_cm-1": 657, "frequencies_at_zone_boundary_cm-1": {"q = (0, 0, 1/2)": [-32, 55, 85, 96, 98, 105, 108, 123, 127, 128, 154, 178, 180, 182, 183, 192, 218, 221, 239, 256, 259, 264, 270, 282, 297, 340, 346, 436, 477, 518, 553, 602, 622], "q = (1/2, 1/2, 1/2)": [-16, 70, 86, 95, 98, 109, 112, 132, 136, 142, 148, 149, 169, 179, 189, 189, 218, 224, 247, 250, 253, 268, 275, 279, 302, 336, 342, 454, 497, 512, 536, 603, 620], "q = (1, 0, 1/2)": [-13, 27, 74, 88, 105, 114, 121, 122, 137, 141, 142, 170, 170, 174, 182, 196, 220, 222, 245, 248, 258, 260, 280, 295, 297, 333, 340, 458, 502, 515, 521, 603, 618], "q = (1, 0, 0)": [33, 61, 68, 71, 78, 103, 115, 118, 120, 131, 134, 145, 182, 186, 186, 190, 209, 213, 242, 253, 264, 268, 270, 290, 299, 309, 333, 435, 495, 523, 547, 595, 627], "q = (1/2, 1/2, 0)": [54, 66, 77, 87, 89, 101, 104, 108, 115, 125, 132, 173, 176, 178, 185, 191, 198, 218, 245, 256, 258, 268, 285, 287, 300, 310, 321, 469, 489, 513, 543, 595, 626]}, "dispersion_cm-1": {"(ζ, 0, 0)": {"ζ = 0": [0, 0, 0, 92, 96, 101, 102, 113, 128, 135, 146, 156, 180, 182, 187, 189, 205, 224, 244, 249, 256, 260, 274, 297, 304, 311, 348, 458, 487, 502, 542, 595, 639], "ζ = 1/2*": [37, 51, 72, 87, 89, 100, 103, 113, 117, 119, 133, 148, 178, 183, 187, 201, 207, 219, 243, 256, 259, 265, 281, 291, 297, 310, 339, 445, 491, 514, 544, 595, 635], "ζ = 1": [33, 61, 68, 71, 78, 103, 115, 118, 120, 131, 134, 145, 182, 186, 186, 190, 209, 213, 242, 253, 264, 268, 270, 290, 299, 309, 333, 435, 495, 523, 547, 595, 627]}, "(0, ζ, 0)": {"ζ = 0": [0, 0, 0, 92, 95, 101, 102, 113, 128, 135, 146, 180, 181, 185, 187, 190, 223, 224, 240, 249, 256, 260, 274, 278, 297, 311, 320, 458, 487, 519, 560, 595, 614], "ζ = 1/6*": [-3, 16, 37, 90, 95, 99, 104, 115, 127, 133, 146, 177, 182, 184, 185, 191, 221, 222, 241, 252, 256, 261, 274, 280, 297, 311, 321, 460, 487, 519, 559, 595, 614], "ζ = 1/2*": [14, 47, 83, 86, 90, 95, 107, 121, 122, 127, 144, 166, 176, 177, 186, 195, 210, 215, 243, 258, 259, 262, 274, 286, 297, 310, 327, 459, 487, 526, 549, 596, 619], "ζ = 1": [33, 61, 68, 71, 78, 103, 115, 118, 120, 131, 134, 145, 182, 186, 186, 190, 209, 213, 242, 253, 264, 268, 270, 290, 299, 309, 333, 435, 495, 523, 547, 595, 627]}, "(0, 0, ζ)": {"ζ = 0": [0, 0, 0, 92, 101, 102, 110, 113, 128, 135, 146, 146, 180, 182, 187, 192, 205, 224, 240, 249, 256, 256, 274, 297, 311, 319, 346, 458, 487, 502, 550, 595, 628], "ζ = 1/4*": [34, 59, 61, 85, 91, 110, 113, 116, 121, 141, 147, 160, 175, 180, 183, 192, 205, 234, 244, 245, 255, 264, 271, 287, 297, 340, 347, 445, 483, 511, 551, 598, 626], "ζ = 1/2": [-32, 55, 85, 96, 98, 105, 108, 123, 127, 128, 154, 178, 180, 182, 183, 192, 218, 221, 239, 256, 259, 264, 270, 282, 297, 340, 346, 436, 477, 518, 553, 602, 622]}}, "density_of_states": {"bin_width_cm-1": 40, "percent_of_modes": [2, 6, 15, 11, 14, 6, 14, 8, 5, 0, 0, 3, 5, 4, 2, 4, 0], "percent_imaginary": 0.4}, "mean_frequency_cm-1": null, "zero_point_energy_meV_per_atom": null, "vibrational_entropy_J_per_K_mol_atoms": null, "isochoric_heat_capacity_J_per_K_mol_atoms": null}, "ground_state": {"method": "r²SCAN", "program": "our DFT code", "energy_above_hull_meV_per_atom": 8, "magnetic_order": "none"}, "notes_on_the_results": {"notes": ["There are imaginary modes at 3 of the 9 wavevectors that were calculated. The lowest calculated mode is 32i cm⁻¹ at q = (0, 0, 1/2). It has 99% of its kinetic energy on F. F moves furthest. So the crystal would distort at 0 K, unless zero-point motion prevents it. Heat can make such a structure stable, which harmonic phonons can't show.", "The sums over the modes don't count as values, since they need every mode to be real. With every imaginary mode, which is 0.4% of all, taken as a real one of the same size, the sums over the zone give a mean frequency of 248 cm⁻¹, a zero-point energy of 46.1 meV per atom, and at 298 K an entropy of 27.8 and a heat capacity of 21.6 J/(K·mol of atoms). The lowest gap in the spectrum runs from 355 to 435 cm⁻¹."]}, "run_times": {"this_property": ["Our DFT code, r²SCAN single point, 92 runs: from 10 s (11 atoms, 64 k-points) to 32 s (22 atoms, 32 k-points) on 4 vCPUs (AMD EPYC), summing to 32 min.", "Our DFT code, r²SCAN single point, 38 runs (44 atoms, 16 k-points): 14 to 23 s each on 16 vCPUs (AMD EPYC), summing to 11 min.", "Our DFT code, r²SCAN DFPT permittivity and Born charges with their ground state (11 atoms, 60 k-points, further k-points of its own for the field's response): 12 s on 16 vCPUs (AMD EPYC).", "phonopy, phonon spectrum and thermal properties from given force constants (11 atoms): 5 s on 4 vCPUs (AMD EPYC).", "phonopy, phonon density of states from given force constants (11 atoms): 2 s on 4 vCPUs (AMD EPYC).", "phonopy, phonon dispersion from given force constants (11 atoms): 2 s on 4 vCPUs (AMD EPYC).", "Together these used 5.1 vCPU-hours."]}}